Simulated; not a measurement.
{"step": "Si2H6* + Cl* → SiH3SiH2* + HCl*", "face": "Ti₅Si₃(0001)", "about": "Part of a network of reactions for the thermal atomic layer deposition of Ti5Si3 on itself. The slab was cut from the crystal at rev-vdW-DF2's lattice (a = 7.444, c = 5.105 Å), and is 7.7 Å thick, with its lowest 53% of atoms held and Si and Ti outermost. In rev-vdW-DF2 it had the lowest surface energy of 13 endings of 3 low-index faces that aren't polar, each in its smallest cell, at chemical potentials midway between those of the film's equilibria with its two neighbouring solids. It's a magnet in rev-vdW-DF2, with up to 0.3 μB on an atom, and the learned potentials that proposed its structures take no spin. In rev-vdW-DF2's tests of this slab with Cl, CO and an adatom, a finer k-mesh than the energies' moved an energy of adsorption by up to 0.005 eV (0.2%), and more held layers by 0.08 eV (3.8%), where the percentages are of those energies' mean size. The moments lie in the slab's held underside, and the calculated crystal has none. They vary by a few μB a cell with the method and the k-mesh, at little cost in energy. r²SCAN+rVV10 would make the clean slab a stronger magnet, and 10 meV an atom lower than without spin, but that state isn't used.", "method": "Plane-wave PAW DFT in our DFT code. rev-vdW-DF2 made the structures and vibrations, from starts that learned potentials proposed, and r²SCAN+rVV10, optB88-vdW and RPBE are single points on those structures. optB88-vdW is close kin to rev-vdW-DF2, so their agreement shows little, and RPBE has no dispersion, so it binds large fragments too weakly. A star marks what is adsorbed. Each fragment is alone in its cell on a clean face, where a film that grows is crowded and rough. Energies are electronic, with no zero-point energy unless they say so. The slab is Ti54Si36, with its lowest 48 atoms held, in a cell of 1.44 nm² by 25 Å, with a dipole correction. Its k-mesh is 2×2 shifted for structures and 3×3 shifted for energies, which are extrapolated from a Gaussian smearing of 0.2 eV. Each energy had a search for lower electronic states. rev-vdW-DF2's also tested for a magnet, and the other methods have spin only where it found one. Wavenumbers are with the slab held still, so by the reduced mass the stretch of a bond to one of its atoms is too low, by up to about half where that atom is much the lighter. Reactants and products are each at their lowest found, and apart, from runs that aren't among those timed here. For a metal complex that any cycle doses, a whole silane, H2, O2, O3 and N2O, that is only among the forms in which it lands from the gas. Atoms count as bonded within 1.22 times the sum of their covalent radii plus 0.1 Å, and hollows of different stacking aren't told apart.", "search": "The learned potential PET-MAD began 36 scans and 80 guesses with the bonds half made, and refined the lowest, which it also tried at 24 other places. Another learned potential climbed from 32 copies of the lowest tops. DFT tried 1 of the lowest paths, and a lower one may exist. Moves between sites and conformers are taken to be faster than the step. One calculator jumped between all these structures, which is the likely cause of any warning on its trajectory's energy.", "known_errors": ["Against 15 barriers of small molecules on Ru, Rh, Ir and NiAl, derived from measurements (three are those of functionals that match molecular beams, one of them RPBE), the mean absolute error was 0.41 eV (46% of the mean size) in rev-vdW-DF2, 0.50 (55%) in r²SCAN+rVV10, 0.35 (39%) in optB88-vdW and 0.16 (18%) in RPBE. On average rev-vdW-DF2 put the 7 from the gas 0.56 eV (77%) too low, the 5 splittings on the surface 0.29 eV (31%) too low and the 3 recombinations 0.28 eV (22%) too high. In rev-vdW-DF2, 29 differences between them of over 0.2 eV (0.87 on average) were 58% off, and 86% had the right sign. So rev-vdW-DF2 missed our pass mark (0.2 eV and 25%, with differences under 50% off and 85% right in sign). RPBE met it. Trends between faces are barely tested. No measured case had a halogen, a precursor or a large ligand, or was on Mo or a silicide.", "A random 162 steps were searched again on PET-MAD alone, about three times as hard and from another seed. In rev-vdW-DF2 its top was over 0.1 eV lower (about 14% of a typical barrier) in 24, and that much higher in 11. Only 10 of the lower ones were converged saddles that lead to the products, and those were at most 0.5 eV lower.", "As a test of the program alone, VASP made r²SCAN+rVV10 single points on the same structures for 1099 steps of smaller fragments without spin. Its barriers differed from our DFT code's by a mean 0.004 eV (0.6% of their mean size), and by at most 0.03."], "outcome": "The top is a saddle that was converged on DFT's forces, with a negative curvature along its mode. DFT relaxations from its two sides gave the structures before and after it. Those could stop at 0.05 eV/Å, so either may be a shelf and no true minimum.", "top_above_the_reactants_eV": {"rev-vdW-DF2": 3.21, "r²SCAN+rVV10": 3.4, "optB88-vdW": 3.25, "RPBE": 3.14, "range": "0.26 eV, 8% of their mean size (0.19 eV without RPBE)"}, "reaction_energy_eV": {"rev-vdW-DF2": 2.26, "r²SCAN+rVV10": 2.37, "optB88-vdW": 2.3, "RPBE": 2.21, "range": "0.16 eV, 7% of their mean size (0.11 eV without RPBE)", "signs": "agree"}, "rates": {"about": "By transition-state theory, at kT/h over the highest in free energy of the top and the two sides, with no tunnelling, diffusion or count of equivalent paths. Where two fragments meet, a constant is per site, and is to be multiplied by both coverages. The adsorbate's atoms vibrate harmonically on a rigid slab, with imaginary modes and those under 50 cm⁻¹ raised to that, which understates the entropy of what is loosely bound.", "°C": [200, 300, 400], "forward": {"rev-vdW-DF2_zero_point_change_to_the_top_eV": -0.07, "rev-vdW-DF2_prefactor_over_the_top_at_300_°C_per_s": "2.2e+13", "log10_rate_constant_per_s": {"rev-vdW-DF2": [-20.2, -14.3, -10.1], "r²SCAN+rVV10": [-22.2, -15.9, -11.5], "optB88-vdW": [-20.6, -14.6, -10.4], "RPBE": [-19.4, -13.6, -9.5], "range": [2.8, 2.3, 2.0], "range_without_RPBE": [2.0, 1.6, 1.4]}}, "backward": {"rev-vdW-DF2_zero_point_change_to_the_top_eV": -0.08, "rev-vdW-DF2_prefactor_over_the_top_at_300_°C_per_s": "4.8e+12", "log10_rate_constant_per_s": {"rev-vdW-DF2": [3.4, 5.0, 6.2], "r²SCAN+rVV10": [2.6, 4.4, 5.6], "optB88-vdW": [3.4, 5.0, 6.2], "RPBE": [3.6, 5.2, 6.4], "range": [1.0, 0.8, 0.8], "range_without_RPBE": [0.8, 0.6, 0.6]}}}, "in_rev-vdW-DF2": {"apart": {"Si2H6*": "Si to 3 Ti; H to 1 Ti (×3)", "Cl*": "Cl to 3 Ti", "HCl*": "Cl to 1 Ti", "SiH3SiH2*": "Si to 3 Ti; H to 1 Ti (×3); Si to 1 Ti"}, "along_the_path": {"before": {"eV_against_the_top_on_the_structures_mesh": -0.73, "parting_Si5–H8_Å": 1.56, "forming_H8–Cl9_Å": 2.3, "bonded": "Si to 1 Ti; H to 1 Ti (×3); Si to 3 Ti; Cl to 1 Si and 1 Ti"}, "top": {"eV_against_the_top_on_the_structures_mesh": 0.0, "parting_Si5–H8_Å": 1.97, "forming_H8–Cl9_Å": 1.43, "bonded": "Si to 1 Ti; H to 1 Ti (×2); Si to 3 Ti; Cl to 1 Ti"}, "after": {"eV_against_the_top_on_the_structures_mesh": -0.34, "parting_Si5–H8_Å": 2.48, "forming_H8–Cl9_Å": 1.35, "bonded": "Si to 1 Ti; H to 1 Ti (×2); Si to 3 Ti; Cl to 1 Ti"}}, "at_the_top": {"bonds_to_the_slab_Å": {"Si1–Ti(s)": [2.75], "H2–Ti(s)": [2.0], "Si5–Ti(s)": [2.55, 2.7, 2.7], "H6–Ti(s)": [1.92], "Cl9–Ti(s)": [2.75]}, "own_bonds_Å": {"Si1–H2": 1.55, "Si1–H3": 1.49, "Si1–H4": 1.49, "Si1–Si5": 2.37, "Si5–H6": 1.6, "Si5–H7": 1.52, "H8–Cl9": 1.43}, "bader_charge_e": -0.97, "bader_charges_e": {"Si1": 1.7, "H2": -0.67, "H3": -0.63, "H4": -0.63, "Si5": 0.73, "H6": -0.64, "H7": -0.57, "H8": 0.15, "Cl9": -0.41}, "work_function_eV": {"clean": 4.54, "with_it": 4.54}, "d_band_centre_of_the_bonded_atoms_when_clean_eV": 0.95, "moment_of_the_cell_μB": {"clean": 2.07, "with_it": 3.13}, "largest_move_of_a_slab_atom_Å": 0.29, "wavenumbers_cm-1": "555i 45 68 93 116 128 176 221 263 285 366 408 446 525 539 603 641 758 893 1092 1230 1400 1564 1744 1973 2141 2160", "structure_Å": "Si1 0.00 0.00 2.73; H2 1.05 0.26 1.62; H3 0.73 -0.82 3.75; H4 -0.33 1.34 3.30; Si5 -1.80 -1.23 1.80; H6 -3.11 -0.33 1.67; H7 -2.16 -1.70 3.20; H8 -1.61 -3.13 2.26; Cl9 -1.36 -4.52 2.54; Ti(s) 0.09 -0.46 0.03; Ti(s) -1.51 -3.30 0.08; Ti(s) -3.11 -0.47 -0.25"}}, "doubts": ["Some of these results are doubtful; see the notes after them."], "notes_on_the_results": {"doubts": ["Si2H6* has no spin in r²SCAN+rVV10, which would make the slab a stronger magnet. Its energy includes rev-vdW-DF2's change with spin less the clean slab's, of -0.02 eV.", "Si2H6* had the program's warning on its electronic state: unconfirmed state.", "Cl* has no spin in r²SCAN+rVV10, which would make the slab a stronger magnet. Its energy includes rev-vdW-DF2's change with spin less the clean slab's, of -0.03 eV.", "Cl* had the program's warning on its electronic state: unconfirmed state.", "HCl* has no spin in r²SCAN+rVV10, which would make the slab a stronger magnet. Its energy includes rev-vdW-DF2's change with spin less the clean slab's, of -0.01 eV.", "HCl* had the program's warning on its electronic state: unconfirmed state.", "SiH3SiH2* has no spin in r²SCAN+rVV10, which would make the slab a stronger magnet. Its energy includes rev-vdW-DF2's change with spin less the clean slab's, of -0.01 eV.", "SiH3SiH2* had the program's warning on its electronic state: unconfirmed state.", "The top has no spin in r²SCAN+rVV10, which would make the slab a stronger magnet. Its energy includes rev-vdW-DF2's change with spin less the clean slab's, of -0.02 eV.", "The top had the program's warning on its electronic state: unconfirmed state."]}, "run_times": ["a search for a fragment's poses with the learned potential PET-MAD (98 atoms): 432 s on 16 vCPUs (Intel Xeon).", "a search for a step's saddles with the learned potential PET-MAD (99 atoms): 3,846 s on 16 vCPUs (AMD EPYC).", "rev-vdW-DF2 search for a saddle and its ends in our DFT code, with the learned potential PET-MAD choosing the steps, 2 runs (99 atoms): 2,322 to 6,522 s each on 16 vCPUs (AMD EPYC, Intel Xeon).", "rev-vdW-DF2 relaxation of a slab in our DFT code (90 atoms): 360 s on 16 vCPUs (AMD EPYC).", "rev-vdW-DF2 single point on a slab in our DFT code, with a search for lower electronic states, 5 runs (90 to 99 atoms): 38 to 9,352 s each on 16 vCPUs (AMD EPYC, Intel Xeon).", "r²SCAN+rVV10 single point on a slab in our DFT code, with a search for lower electronic states, 2 runs (90 to 99 atoms): 334 to 383 s each on 16 vCPUs (Intel Xeon).", "optB88-vdW single point on a slab in our DFT code, with a search for lower electronic states, 2 runs (90 to 99 atoms): 591 to 889 s each on 16 vCPUs (AMD EPYC).", "RPBE single point on a slab in our DFT code, with a search for lower electronic states, 2 runs (90 to 99 atoms): 875 to 1,175 s each on 16 vCPUs (AMD EPYC).", "searches for saddles and their ends with a learned potential, and not DFT (99 atoms): 35 s on one shared H100.", "rev-vdW-DF2 force constants of an adsorbate by finite differences in our DFT code, 2 runs (99 atoms): 1,553 to 2,281 s each on 16 vCPUs (Intel Xeon)."]}